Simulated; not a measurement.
{"material": "amorphous Al₇₆Zr₂₄ oxynitride with 40% N", "nominal_atomic_percent": {"Al": 32.34, "N": 22.98, "O": 34.47, "Zr": 10.21}, "how_its_cells_were_made": "The learned potential PET-MAD-S 1.6 cooled 6 melts of about 101 atoms (starting temperature 3700 to 4200 K) at 80 to 93 K/ps, with its pressure corrected to DFT's, to 45% of their starting temperature, and then to 300 K in a few ps. VASP, in r²SCAN+rVV10 without spin, then relaxed each glass's atoms and volume at 0 K. Springs kept the hot anions from pairing. So fast a quench leaves more disorder than a real glass has, and the composition may really crystallise or unmix.", "cell": "Number 1 of 6. One cell's values scatter about the glass's.", "atoms_in_the_cell": {"Al": 33, "N": 23, "O": 35, "Zr": 10}, "structure": {"method": "A learned potential's quench, last relaxed in r²SCAN+rVV10 by our DFT code.", "cubic_cell_side_angstrom": 10.564, "positions_angstrom": {"Al": [[0.01, 0.3, 6.09], [1.2, 6.38, 5.52], [5.18, 2.89, 5.38], [7.51, 7.29, 8.35], [4.3, 4.6, 8.18], [3.41, 9.14, 1.73], [4.8, 8.66, 4.69], [1.64, 4.57, 9.27], [2.91, 3.84, 6.02], [9.1, 5.13, 6.84], [4.08, 5.47, 4.21], [3.28, 10.39, 9.52], [0.16, 3.18, 5.98], [8.0, 2.07, 3.95], [5.45, 7.2, 2.47], [8.15, 10.36, 9.18], [0.7, 9.17, 3.5], [6.37, 5.36, 10.49], [8.1, 3.16, 1.04], [0.81, 3.06, 3.36], [3.78, 5.71, 1.2], [2.59, 1.19, 4.8], [0.84, 0.01, 8.82], [5.73, 3.8, 2.5], [7.65, 10.0, 4.78], [8.47, 0.09, 1.69], [2.64, 1.85, 7.93], [8.4, 7.99, 2.68], [4.66, 7.75, 7.44], [2.05, 9.21, 6.44], [6.9, 6.95, 5.31], [0.4, 8.55, 0.83], [1.24, 6.18, 2.67]], "N": [[2.57, 3.74, 7.91], [7.61, 3.53, 2.81], [8.84, 0.41, 5.73], [4.16, 10.41, 0.62], [1.9, 1.26, 9.77], [6.76, 0.58, 8.12], [1.33, 10.22, 4.95], [3.83, 1.65, 6.14], [9.71, 9.26, 2.24], [1.45, 8.98, 9.75], [6.85, 2.27, 5.39], [7.25, 10.36, 0.25], [10.51, 5.07, 5.66], [0.18, 3.97, 10.2], [8.97, 6.2, 8.29], [4.0, 7.58, 0.81], [5.22, 2.54, 1.2], [3.82, 8.78, 6.18], [4.49, 8.96, 8.86], [1.73, 2.87, 4.9], [5.53, 5.46, 1.6], [5.38, 6.84, 4.33], [4.6, 3.76, 3.9]], "O": [[8.37, 8.82, 8.33], [8.96, 6.35, 2.54], [4.48, 8.78, 3.02], [7.92, 5.55, 5.49], [6.53, 7.03, 9.78], [2.51, 10.48, 7.73], [0.68, 1.69, 7.02], [4.72, 4.19, 6.52], [6.37, 7.34, 6.98], [9.22, 1.74, 1.46], [2.75, 5.55, 5.4], [7.69, 2.5, 10.03], [9.66, 7.86, 10.34], [3.45, 0.79, 3.33], [6.84, 8.09, 1.84], [2.96, 5.8, 2.76], [4.27, 1.32, 8.78], [2.93, 5.18, 10.36], [1.26, 7.62, 6.74], [8.03, 4.85, 0.35], [7.94, 8.23, 4.45], [1.42, 2.26, 1.92], [0.19, 9.69, 7.4], [9.22, 3.39, 7.08], [3.88, 6.36, 8.15], [9.79, 0.5, 9.49], [9.74, 2.76, 4.26], [7.69, 0.43, 3.26], [0.93, 7.37, 3.98], [6.0, 9.83, 5.34], [5.58, 4.31, 9.31], [0.89, 6.8, 1.09], [1.7, 9.23, 2.03], [1.01, 6.25, 9.03], [0.35, 4.68, 2.85]], "Zr": [[4.93, 0.09, 7.07], [5.78, 8.88, 0.05], [5.96, 1.63, 10.05], [2.8, 7.34, 9.66], [7.95, 1.79, 6.93], [9.01, 4.87, 3.82], [3.47, 1.59, 1.6], [10.37, 7.89, 8.35], [0.28, 2.06, 0.16], [9.77, 5.78, 10.47]]}}, "density": {"method": "The volume that VASP's r²SCAN+rVV10 gave after the learned potential's quench.", "known_error": "It was 4% from the measured density (root mean square) in 45 oxide glasses and dense films.", "g_per_cm3": 3.78}, "thermal_conductivity": {"method": "Calculated by the harmonic theory of Allen and Feldman, in r²SCAN+rVV10 without spin, by our plane-wave PAW DFT code. That relaxed the cell's atoms again at its volume, to 0.003 eV/Å, and found its force constants by perturbation theory, at 500 eV and Γ. They were interpolated to 4×4×4 wavevectors, with the long-ranged forces of the Born charges. A mode's diffusivity sums its couplings to the others by the heat flux, and we gave that sum's delta function a Gaussian's standard deviation of 1.5 meV, which is four spacings of the lower half of the modes. The modes have Bose–Einstein statistics, and the structure is frozen at every temperature. Anharmonicity, the long free paths of sound waves, any electrons' heat and a film's interfaces are left out.", "known_error": "It usually reads low, and it failed its check on films. For about 55 bulk oxide glasses at room temperature, it gave a median 0.8 of the measured value, and 0.65 to 1.1 for eight in ten. About a quarter of those were measured as diffusivities, which we multiplied by our own heat capacities. For 19 oxide and nitride films the median was 0.8 too, but that range was 0.5 to 1.6, and it predicted the changes between one laboratory's films no better than assuming none. In–Zn and In–Ga–Zn oxides read 0.45 to 0.75, and no oxide of Hf or Zr could be checked. Other temperatures are nearly unchecked, and the cold values can be much lower still, as Si₃N₄'s was at 100 K.", "at_300_k_w_per_m_k": 1.16, "along_x_y_and_z_at_300_k_w_per_m_k": [1.15, 1.19, 1.12], "by_temperature_w_per_m_k": {"100 K": 0.458, "150 K": 0.71, "200 K": 0.905, "250 K": 1.05, "300 K": 1.16, "400 K": 1.29, "500 K": 1.37, "600 K": 1.42}}, "dielectric_response": {"method": "Perturbation theory in r²SCAN+rVV10 by our DFT code, on a shifted 2×2×2 mesh, with the ions' part from the harmonic modes at Γ. One soft mode can dominate that part in a cell.", "known_error": "These weren't themselves checked against measurements. In 356 oxide cells both constants were a median 2% above those of a method in VASP, whose static constant erred by about 25% against measured oxides. That one was 1.6 to 1.8 times too high for five of nine films with much La or Zr, and only 0.4 to 0.6 of the four highest measured constants, those of Nb₂O₅, SrTa₂O₆, LaLuO₃ and a bismuth borate.", "electronic_dielectric_constant": 4.06, "static_dielectric_constant": 13.3, "mean_born_charges_e": {"Al": 2.77, "N": -2.58, "O": -2.18, "Zr": 4.4}}, "run_times": ["r²SCAN+rVV10 relaxation, perturbation theory with a field and Allen–Feldman sums in our DFT code (101 atoms): 404 s on 16 vCPUs (AMD EPYC)."]}